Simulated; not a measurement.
{"formula": "SnO", "space_group": "P4/nmm", "property": "a dopant's or impurity's charge states, levels and formation energy", "of": {"defect": "interstitial Fe"}, "series": ["Guests between the atoms in SnO (P4/nmm)", "Fe between the atoms in different crystals"], "results": {"r²SCAN+rVV10": {"method": {"name": "r²SCAN+rVV10 supercell at one k-point, searched from several starting structures in PBEsol, corrected for its size, and set against HSE06's band edges, with the energies of the states that are stable or nearly so from a larger supercell of 100 atoms at four k-points", "program": "VASP 6.6.1 for the supercells and the alignment of the band edges, and our DFT code for the host's permittivities, gap in HSE06 and competing phases, with our own scripts for the search, the relaxations and the size correction", "known_error": "As it's run here, against 10 measured levels of interstitials (all in Si or Ge), this method was 0.08 eV off on average, or 7% of the gap (18% at worst), where guessing mid-gap is 27% off. Any that it didn't find in the gap (2) count as at its edge. That passed our mark. For impurities of all sorts it missed our pass mark in Ge, since it lacked over a fifth of the levels and it often mistook the change from one guest to another: 29 levels were 24% of the gap off on average, and mostly too high. The tests of the method as it's run here weren't blind: the calculation, and our rules for which values count, were refined after results on those cases had been seen, though nothing was fitted to them. Formation energies were checked only for 8 interstitial 3d metals in Si, and were 0.43 eV (16%) from measured ones on average, and mostly too low.", "formation_energies": "They are VASP's, all lowered by 0.05 eV, which is our DFT code's difference from it on single points at a charge of +1, each with its own elements. That is because VASP's PAW files here are lighter."}, "values": {"host_band_gap_in_HSE06_eV": 0.27, "stable_charges": [1, 0], "further_charges_may_be_stable": true, "transition_levels": [{"charges": "+1/0", "above_valence_band_eV": null, "below_conduction_band_eV": null}], "formation_energy_with_fermi_level_at_valence_band_top_eV": {"+2": 2.89, "+1": 2.69, "0": null}, "formation_energy_with_fermi_level_in_mid_gap_eV": 2.83, "growth_for_these_energies": {"favours_the_defect": "most", "chemical_potentials_from_elements_at_0_K_eV": {"Fe": -0.03}, "in_equilibrium_with": ["the phases into which the crystal would decompose, in its place", "elemental Sn", "solid Fe₃O₄ from the Materials Project", "solid SnO₂ from the Materials Project"]}, "unpaired_electrons": {"+1": 3}}, "bader_charges": {"method": "Bader's partition of r²SCAN+rVV10's density in our DFT code, on VASP's structures and spins, in units of e. They are usually much smaller than formal charges.", "by_the_cell's_charge": {"+1": {"guest": 0.32, "nearest_neighbours": [{"element": "O", "count": 1, "mean_charge": -1.31, "in_the_perfect_crystal": -1.33}]}}}, "second_code": {"method": "Our DFT code repeated the stable states in r²SCAN+rVV10 as single points on VASP's structures and spins, with its own PAW files and its own energies of the elements. It then searched each for a lower electronic state, with the spin free and the atoms held. The structures, the band edges, any change in a larger supercell and any hydrogen-like estimate are taken from the first calculation, so those aren't checked.", "formation_energy_from_the_elements_in_mid_gap": {"VASP_eV": 2.85, "dft_eV": 2.79, "difference_as_percent": -1.9}, "search_by_charge": {"+1": "It found no state more than 0.05 eV lower."}}}, "HSE06": {"method": {"name": "HSE06 supercell at one k-point, with the atoms relaxed from where r²SCAN+rVV10 left them after a search in PBEsol, and corrected for its size, with r²SCAN+rVV10's changes of energy in a larger supercell of 100 atoms at four k-points", "program": "Our DFT code, after the semilocal runs in VASP 6.6.1, with our own scripts for the search, the relaxations and the size correction", "known_error": "As it's run here, against 9 measured levels of interstitials (all in Si or Ge), this method was 0.13 eV off on average, or 12% of the gap (28% at worst), where guessing mid-gap is 26% off. Any that it didn't find in the gap (2) count as at its edge. That missed our pass mark, since it lacked over a fifth of the levels. It gave no value for 1 more. For impurities of all sorts it missed our pass mark in Ge, since it lacked over a fifth of the levels and it often mistook the change from one guest to another: 30 levels were 24% of the gap off on average, and mostly too high. The tests of the method as it's run here weren't blind: the calculation, and our rules for which values count, were refined after results on those cases had been seen, though nothing was fitted to them."}, "values": {"host_band_gap_eV": 0.33, "stable_charges": [1, 0], "further_charges_may_be_stable": true, "transition_levels": [{"charges": "+1/0", "above_valence_band_eV": null, "below_conduction_band_eV": null}]}}, "DD-RSH-CAM": {"method": {"name": "DD-RSH-CAM supercell at one k-point, with the atoms relaxed from where r²SCAN+rVV10 left them after a search in PBEsol, and corrected for its size, with r²SCAN+rVV10's changes of energy in a larger supercell of 100 atoms at four k-points", "program": "Our DFT code, after the semilocal runs in VASP 6.6.1, with our own scripts for the search, the relaxations and the size correction", "known_error": "As it's run here, against 9 measured levels of interstitials (all in Si or Ge), this method was 0.23 eV off on average, or 20% of the gap (54% at worst), and mostly too high, where guessing mid-gap is 26% off. Any that it didn't find in the gap (2) count as at its edge. That missed our pass mark, since it lacked over a fifth of the levels. It gave no value for 1 more. For impurities of all sorts it missed our pass mark in Ge, since it lacked over a fifth of the levels and it often mistook the change from one guest to another: 30 levels were 23% of the gap off on average, and mostly too high. The tests of the method as it's run here weren't blind: the calculation, and our rules for which values count, were refined after results on those cases had been seen, though nothing was fitted to them."}, "values": {"host_band_gap_eV": 0.56, "stable_charges": null, "transition_levels": [{"charges": "+2/+1", "above_valence_band_eV": null, "below_conduction_band_eV": null}, {"charges": "+1/0", "above_valence_band_eV": null, "below_conduction_band_eV": null}]}}}, "agreement": "The functionals r²SCAN+rVV10 and HSE06 agree that this defect can turn positive (a donor level), and that it is stable at a charge of +1 and 0. A level counts here however deep it is, and needn't dope the crystal. Further charges may be stable in each. The defect has no settled list of charges in DD-RSH-CAM. No level has a value in two of them. Levels that aren't settled in r²SCAN+rVV10, HSE06 and DD-RSH-CAM are left out of this comparison, and may differ more. These results aren't independent: the hybrids start from r²SCAN+rVV10's structures and spins, or from each other's, and try no other charge, and r²SCAN+rVV10 takes HSE06's band edges.", "formation_energy_from_the_elements_in_mid_gap": {"about": "The guest comes from its element at 0 K, and any atom that it replaces returns to its own, so no compound limits their chemical potentials. The Fermi level is in the middle of HSE06's gap, and each method has its own lowest charge there. The elements have r²SCAN's structures and magnetic orders in each method, but for weak moments and moves worth under 0.05 eV, and any change that r²SCAN found in a larger supercell is added in each. Unless it's noted otherwise, the r²SCAN and rev-vdW-DF2 values are VASP's, shifted by our DFT code's difference from it on single points in r²SCAN. The HSE06 value comes from the same code and supercells as its levels, with no dispersion forces. The rev-vdW-DF2 value comes from single points in VASP on r²SCAN's structures and spins, at each charge within 0.5 eV of the lowest in r²SCAN. HSE06's and rev-vdW-DF2's formation energies haven't been checked against measurements.", "r²SCAN+rVV10": {"program": "VASP, shifted towards our DFT code", "charge": 1, "energy_eV": 2.79}, "HSE06": {"no_value": "It isn't settled in this method."}, "rev-vdW-DF2": {"program": "VASP, shifted towards our DFT code", "charge": 1, "energy_eV": 3.18}, "agreement": {"on_the_sign": "they agree", "spread_eV": 0.39, "spread_as_percent_of_the_mean_size": 13}}, "explaining_quantities": {"about": "These are for the first supercell, and the charges that came out stable, except those whose energy is only an estimate. Each functional relaxes from the last one's structure, and stops once it's predicted to gain under 8 meV more (16 in r²SCAN, after its first step), so distances may be a few hundredths of an Å off its own minimum, or still the last one's. One k-point can split bonds that should be equal, by as much as 6% for a soft centre in a narrow gap, and so a splitting of that size doesn't show a real distortion. A guest's move off its site may be false too. Orbitals are Kohn–Sham ones at the supercell's one k-point, which misses the band edges, and count from that functional's own valence-band top with no correction for the cell's charge, so they aren't transition levels. The nearest atoms needn't all be bonded.", "host_band_edges_on_r²SCAN+rVV10's_structure_with_the_mean_potentials_aligned": {"r²SCAN+rVV10": {"valence_band_top_eV": 0.0, "conduction_band_bottom_eV": 0.03}, "HSE06": {"valence_band_top_eV": -0.16, "conduction_band_bottom_eV": 0.11}}, "host_static_permittivity_in_r²SCAN_principal_values": [12.6, 22.2, 22.2], "r²SCAN+rVV10": {"moments_and_shares": "within VASP's atomic spheres", "by_charge": {"+1": {"nearest_atoms_Å": {"O": [2.02], "Sn": [2.48, 2.49, 2.55]}, "largest_move_of_a_host_atom_Å": 0.43, "the_cell's_moment_μB": 3, "moment_on_the_guest_μB": 2.62, "highest_filled_orbital": {"eV": -0.1, "percent_on_the_guest": 13}, "lowest_empty_orbital": {"eV": 0.84, "percent_on_the_guest": 49}}}}, "HSE06": {"moments_and_shares": "Hirshfeld's and Voronoi's, in our DFT code", "by_charge": {"+1": {"is_settled": false, "nearest_atoms_Å": {"O": [2.06], "Sn": [2.49, 2.49, 2.57, 2.57]}, "largest_move_of_a_host_atom_Å": 0.42, "the_cell's_moment_μB": 3, "moment_on_the_guest_μB": 2.71, "highest_filled_orbital": {"eV": -0.19, "percent_on_the_guest": 7}, "lowest_empty_orbital": {"eV": 1.4, "percent_on_the_guest": 4}}}}, "DD-RSH-CAM": {"moments_and_shares": "Hirshfeld's and Voronoi's, in our DFT code", "by_charge": {"+2": {"is_settled": false, "nearest_atoms_Å": {"O": [1.92], "Sn": [2.59, 2.59, 2.67]}, "largest_move_of_a_host_atom_Å": 0.49, "the_cell's_moment_μB": 4, "moment_on_the_guest_μB": 3.62, "highest_filled_orbital": {"eV": -0.36, "percent_on_the_guest": 2}, "lowest_empty_orbital": {"eV": 1.54, "percent_on_the_guest": 6}}}}}, "structure": {"host": {"relaxed_in": "r²SCAN+rVV10", "relaxed_by": "our DFT code", "origin_choice": 2, "cell": {"a": 3.795, "c": 4.767}, "sites": [["Sn", "2c", 0.25, 0.25, 0.2403], ["O", "2a", 0.75, 0.25, 0]], "starting_structure": "a measured one from the Crystallography Open Database"}, "defect_in_r²SCAN+rVV10": {"supercell_vectors_Å": [[7.589, -3.795, 4.767], [3.795, 7.589, -4.767], [-3.795, 7.589, 4.767]], "the_16_nearest_atoms_from_the_guest_by_charge_Å": {"+1": [["O", 0.05, -0.03, -2.02], ["Sn", -2.29, -0.02, -0.95], ["Sn", 2.24, -0.03, -1.08], ["Sn", -0.11, -1.81, 1.79], ["Sn", -0.11, 1.79, 1.81], ["O", -0.1, 0.0, 3.1], ["O", -2.01, 1.8, -2.13], ["O", 2.01, 1.85, -2.16], ["O", -2.05, -1.85, -2.13], ["O", 1.99, -1.92, -2.15], ["Sn", -0.05, 1.8, -3.22], ["Sn", -0.05, -1.86, -3.21], ["O", 1.82, -1.83, 2.8], ["O", 1.87, 1.83, 2.78], ["O", -2.02, 1.91, 2.86], ["O", -2.0, -1.95, 2.84]]}}}, "notes": {"on all the methods": ["Charges from +4 to −2 were calculated, in a supercell of 48 atoms whose images lie 9.7 Å apart. There, at one mean-value k-point, away from Γ, VASP relaxed 80 defect structures with PBEsol, and then, with r²SCAN+rVV10, the best at each charge that the defect held. A relaxation stops, often at its first step in the second functional, once it is predicted to gain under 4 meV more in the first or 8 meV in the second (16 after its first step), and that gain is counted. One that runs out of steps may have up to 50 meV left. The size correction (after Kumagai and Oba) uses a static permittivity of 13 to 22 by axis. That permittivity may not be converged. Of the structures in PBEsol, 36 began from random places, at charges of +2, +1 and 0. Where PBEsol left other forms near the best there, the lowest few were relaxed in r²SCAN+rVV10 too. Last, six in PBEsol began from the best structure of a nearby charge, which led to a lower state at a charge of +2. That stage, with its finds carried to nearby charges, lowered the first supercell's own state by 0.08 eV at +2.", "Only its likeliest places and some random ones were calculated, so a lower one may have been missed.", "A guest that takes a host atom's site, and leaves that atom between the others, can count as this defect too, but the search often misses such forms. The values aren't compared with those of the two as separate defects, which may cost less.", "Only the nearest neighbours are listed, so longer bonds may be left out.", "Every value leaves out spin–orbit coupling.", "The host was relaxed with its symmetry kept. On a coarser k-mesh that both codes took, VASP's gap with the supercell's PAW files differs from our DFT code's in HSE06 by +0.017 eV (+6.2%), and in DD-RSH-CAM by +0.030 eV (+8.4%).", "DD-RSH-CAM's share of exact exchange comes from the electronic permittivity in r²SCAN, and wasn't made self-consistent. Fitted to the screening in the random-phase approximation on r²SCAN's bands, its inverse range is 1.30 Å⁻¹.", "The search can still miss a lower structure. In 91 settled defects of a random sample, twelve further random starting structures at each charge that they held lowered the least energy at some Fermi level by over 0.1 eV in 11, in r²SCAN's first supercell. The median of those falls was 0.4 eV (17% of the gap), and the largest 1.9 eV. Counting unstable charges too, 27 of 424 states fell by over 0.1 eV. This record's values include no such further random structures.", "At a charge of +2, the search's last stage replaced its earlier state, for a gain of under 0.5 eV. That earlier state could still be the lower in a larger supercell or a hybrid.", "To scale any error here, 0.1 eV is 37% of this crystal's gap in HSE06. The tests and other runs of ours that the methods' notes cite mostly used earlier builds of the programs."], "on r²SCAN+rVV10": ["Aligned by the mean electrostatic potential, HSE06's valence-band top lies 0.16 eV below r²SCAN+rVV10's, and its conduction-band bottom 0.08 eV above r²SCAN+rVV10's, whose gap is 0.03 eV with the supercell's settings. Since its bands meet or nearly do, r²SCAN+rVV10's edges needn't be the same states as HSE06's, so whatever rests on them is rough. Unless it is said below, a deep level stays put while those edges move, so its depth changes by that edge's shift.", "With r²SCAN+rVV10, VASP also relaxed the states that are stable or nearly so in a larger supercell, of 100 atoms whose images lie 12.3 Å apart, and corrected them likewise. That changed their energies by +0.01 eV at +2, +0.04 eV at +1 and −0.01 eV at 0. In that cell they and the perfect crystal were last relaxed with four k-points in place of one, which by itself changed their energies by up to 0.08 eV. The results include those changes, while the structures are the first cell's. Any other charge takes the change of the nearest one that was repeated. Counting from the valence-band top, the first cell alone gave (+1/0) not settled.", "The level (+1/0) isn't given: a further electron may well be held like the one before it, but this method can't show how deeply. It isn't known whether the defect can turn negative.", "At a charge of +1, with three unpaired electrons and 90% of the atoms' spin on one Fe, it has 1 O at 2.02 Å.", "These energies put the crystal 40 meV per atom above its competing phases of other formulas, so it is taken as level with them, which narrows the chemical potentials' range or fixes them. From its element at 0 K, whatever else that would form, it costs 0.03 eV less.", "Where Fe has a partly filled d or f shell, its levels are less sure, since r²SCAN misplaces such a shell.", "These further numbers aren't settled. By r²SCAN+rVV10's own states, at +3, +2, +1, 0, −1 and −2, (+1/0) lies 0.24 eV inside the conduction band.", "These numbers aren't settled, and are only for information. With the Fermi level at the valence-band top, the formation energy came out at 2.95 eV or less at a charge of 0. A bound isn't a run's energy, but that of the next charge with a weakly bound carrier added.", "With the Fermi level at the valence-band top, the formation energy is 3.92 eV at a charge of +3, 4.54 eV at −1 and 6.31 eV at −2. By these runs those charges are never stable, and in a larger cell the defect may not keep them.", "O₂ is taken as no richer than at 1000 K and 1 bar, and all else is at 0 K.", "The chemical potentials rest on energies at 0 K in r²SCAN+rVV10, by our DFT code, of the elements, the host and any competing phases, each relaxed within its symmetry and searched for lower magnetic states in small cells. Those phases were picked from lists of known and predicted crystals by earlier calculations and learned potentials' estimates, so one may have been missed. Unmeasured cells that seem to be only the host with a little of the guest weren't counted."], "on HSE06": ["Our DFT code then relaxed the perfect cell and ten of the defect's structures in HSE06, on the same lattice but without dispersion forces. The perfect cell's atoms moved by up to 0.01 Å, which gained 0.05 eV, and the defect's structures were given the same moves beforehand. The valence-band top and the gap of 0.33 eV are HSE06's by our DFT code for the crystal's own cell, whose atoms were relaxed likewise, but on a k-mesh and with its symmetry kept. That widened the gap by 0.06 eV.", "At each structure's end our DFT code searched for a lower electronic state, with the net spin free. The atoms were held in that search, so it can miss a state that is lower only once they have moved. At a charge of −2 it found a state 0.28 eV lower, with a net moment of 0.0 μB, which isn't counted, since a carrier is in a band or a wide orbital there, which gains too much by exchange with itself in so small a cell.", "With r²SCAN+rVV10, VASP also relaxed the states that are stable or nearly so in a larger supercell, of 100 atoms whose images lie 12.3 Å apart, and corrected them likewise. That changed their energies by +0.01 eV at +2, +0.04 eV at +1 and −0.01 eV at 0. In that cell they and the perfect crystal were last relaxed with four k-points in place of one, which by itself changed their energies by up to 0.08 eV. HSE06 wasn't run in that cell, and its energies at those charges are given the same changes. Any other charge takes the change of the nearest one that was repeated.", "As the Fermi level rises through the gap, the defect's charge goes from +1 to 0. (+1/0) isn't settled: at a charge of 0, a further electron may well be held like the one before it, but this method can't show by how much. It isn't known whether the defect can turn negative.", "Counting from the valence-band top, the study from r²SCAN+rVV10's energies, in HSE06's gap of 0.27 eV on r²SCAN's structure, has (+1/0) not settled.", "At a charge of +1, with three unpaired electrons and 90% of the atoms' spin on one Fe, it has 1 O at 2.06 Å and 2 Sn at 2.49 Å.", "In HSE06 some of the charge is in a band at a charge of +3, so that state is left out.", "The defect's own relaxation in HSE06 gained 0.03 eV at +2, 0.02 eV at +1, 0.02 eV at 0, 0.26 eV at −1 and 0.03 eV at −2.", "Where Fe has a partly filled d or f shell, its levels are less sure, since its starting structures and spins come from semilocal functionals, and a hybrid too can misplace such a shell.", "These further numbers aren't settled. By HSE06's own states, at +3, +2, +1, 0, −1 and −2, (+1/0) lies 0.69 eV inside the conduction band."], "on DD-RSH-CAM": ["Our DFT code then relaxed the perfect cell and ten of the defect's structures in DD-RSH-CAM, on the same lattice but without dispersion forces. The perfect cell's atoms moved by up to 0.03 Å, which gained 0.26 eV, and the defect's structures were given the same moves beforehand. The valence-band top and the gap of 0.56 eV are DD-RSH-CAM's by our DFT code for the crystal's own cell, whose atoms were relaxed likewise, but on a k-mesh and with its symmetry kept. That widened the gap by 0.20 eV. DD-RSH-CAM's share of exact exchange falls from 100% at short range to 13% at long range, which is the inverse of the crystal's electronic permittivity, and is half way between at 0.4 Å.", "At each structure's end our DFT code searched for a lower electronic state, with the net spin free. The atoms were held in that search, so it can miss a state that is lower only once they have moved. At a charge of −1 the state that counts is that search's, with three unpaired electrons, and lies 0.32 eV below the state with one unpaired electron from which the search began, which is part of its gain on relaxing.", "With r²SCAN+rVV10, VASP also relaxed the states that are stable or nearly so in a larger supercell, of 100 atoms whose images lie 12.3 Å apart, and corrected them likewise. That changed their energies by +0.01 eV at +2, +0.04 eV at +1 and −0.01 eV at 0. In that cell they and the perfect crystal were last relaxed with four k-points in place of one, which by itself changed their energies by up to 0.08 eV. DD-RSH-CAM wasn't run in that cell, and its energies at those charges are given the same changes. Any other charge takes the change of the nearest one that was repeated.", "As the Fermi level rises through the gap, the defect's charge seems to go from +2 to +1, then 0. (+2/+1) isn't settled: at a charge of +1, a further electron may well be held like the one before it, but this method can't show by how much. (+1/0) isn't settled: at a charge of +1, a further electron may well be held like the one before it, but this method can't show by how much. It isn't known whether the defect can turn negative.", "Counting from the valence-band top, the study from r²SCAN+rVV10's energies, in HSE06's gap of 0.3 eV, has (+1/0) not settled.", "At a charge of +2, with four unpaired electrons and 90% of the atoms' spin on one Fe, it has 1 O at 1.92 Å.", "In DD-RSH-CAM some of the charge is in a band at a charge of +3 and −2, so those are left out.", "The defect's own relaxation in DD-RSH-CAM gained 0.10 eV at +2, 0.07 eV at +1, 0.36 eV at 0 and 0.76 eV at −1.", "Where Fe has a partly filled d or f shell, its levels are less sure, since its starting structures and spins come from semilocal functionals, and a hybrid too can misplace such a shell.", "These further numbers aren't settled. By DD-RSH-CAM's own states, at +3, +2, +1, 0, −1 and −2, (+2/+1) lies 0.17 eV inside the conduction band, and (+1/0) lies 0.58 eV inside the conduction band.", "In our tests on oxides of Zn, Cd or main-group metals, DD-RSH-CAM's gap was usually wider than the measured one, in nine of them by 0.7 eV on average. So this gap may be too wide, and levels may lie nearer one edge or both than is given."]}, "run_times": ["HSE06 single point, with a search for lower states, in our DFT code (48 atoms): 15 s on one H200.", "HSE06 relaxation, with a search for lower states, in our DFT code (48 atoms): 11 s on one H100.", "HSE06 band edges of the host in our DFT code (4 atoms): 5 s on 16 vCPUs (AMD EPYC).", "HSE06 relaxation of the host's own cell in our DFT code (4 atoms): 30 s on 8 vCPUs (Intel Xeon).", "HSE06 band edges of the host in our DFT code (4 atoms): 15 s on 8 vCPUs (AMD EPYC).", "HSE06 relaxation, with a search for lower states, in our DFT code, 10 runs (49 atoms): 548 to 2,822 s each on 8 vCPUs (AMD EPYC, Intel Xeon).", "DD-RSH-CAM single point, with a search for lower states, in our DFT code (48 atoms): 27 s on one H200.", "DD-RSH-CAM relaxation, with a search for lower states, in our DFT code (48 atoms): 12 s on one H200.", "DD-RSH-CAM band edges of the host in our DFT code (4 atoms): 12 s on 16 vCPUs (AMD EPYC).", "DD-RSH-CAM relaxation of the host's own cell in our DFT code (4 atoms): 20 s on 8 vCPUs (AMD EPYC).", "DD-RSH-CAM band edges of the host in our DFT code (4 atoms): 45 s on 8 vCPUs (Intel Xeon).", "DD-RSH-CAM relaxation, with a search for lower states, in our DFT code, 11 runs (48 to 49 atoms): 1,104 to 13,481 s each on 8 vCPUs (AMD EPYC, Intel Xeon).", "HSE06 single point of a reference in our DFT code (1 atoms): 72 s on 8 vCPUs (AMD EPYC).", "r²SCAN+rVV10 single point, with a search for lower states, in our DFT code, 2 runs (48 to 49 atoms): 29 to 104 s each on 8 vCPUs (AMD EPYC).", "r²SCAN+rVV10 single point of a reference in our DFT code (1 atoms): 5 s on 8 vCPUs (AMD EPYC)."]}